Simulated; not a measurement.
{"formula": "Ca5SnTe6", "space_group": "C2/m", "property": "lattice thermal conductivity", "of": {"temperature_K": 300}, "method": {"name": "the phonons' Boltzmann equation with three-phonon, four-phonon and isotope scattering, and wave-like tunnelling between branches, on forces from r²SCAN+rVV10", "program": "The DFT code, phono3py 4.13 and FourPhonon 1.3, with our own scripts for the force constants", "known_error": "In our test of r²SCAN near 300 K on 44 crystals that are bonded in three dimensions, it lay typically 13% above single crystals' measured values and 50% above polycrystals', and one in ten was off by a factor of 2."}, "notes": ["The crystal is taken as perfectly ordered, and any mixing of its elements on one kind of site, as in a solid solution, would usually lower the conductivity, and greatly if their masses differ widely.", "The conductivity is a mean over directions, for the perfect lattice as it is at 0 K, whether or not that survives to this temperature.", "The force constants were fitted to the forces in 118 randomly displaced supercells, with Born charges found by perturbation theory with r²SCAN.", "The strongest bonds set the cubic forces' share, which says little of a loosely held atom.", "The carriers' medians are weighted by the heat that each mode carries, and that of the free path needn't be the product of the other two. These medians follow whichever modes still carry the heat, so more scattering can raise them.", "Branches are counted from the lowest at each wavevector.", "The phonons' mesh has 810 wavevectors, and a listed mode's share of the heat is that of all its equivalent wavevectors together. The modes nearest Γ also stand for the longer waves that the mesh misses, so their shares, and those of the lowest frequencies, depend on the mesh.", "Tunnelling between branches is in the conductivity, and is left out of the shares of the heat and of the medians.", "This cell is nearly made up of copies of a smaller one, whose branches it folds together, so tunnelling's share isn't settled. In our test, on structures that a learned potential relaxed and with its forces, practically pure MgO, Si and AlN in cells of 16 to 64 atoms got 11 to 25% less conductivity than in their own cells, and up to 22% of it counted as tunnelling, against under 1%.", "An element's sites are numbered in the order in which the structure lists them.", "Wavevectors q are in the reciprocal axes of the conventional cell. After ≡ comes the shortest equivalent one.", "The values leave out spin–orbit coupling.", "The remaining notes are on the crystal's structure and ground state.", "The gap in r²SCAN+rVV10 is typically 20 to 30% too narrow, by our tests."], "structure": {"cell": {"a": 7.788, "b": 13.488, "c": 7.787, "beta": 109.47}, "sites": [["Ca", "2a", 0, 0, 0], ["Ca", "4g", 0, 0.3348, 0], ["Ca", "4h", 0, 0.1671, 0.5], ["Sn", "2d", 0, 0.5, 0.5], ["Te", "4i", 0.2492, 0, 0.7496], ["Te", "8j", 0.2495, 0.1669, 0.2494]], "relaxed_in": "r²SCAN+rVV10", "starting_structure": "a calculated one from the Alexandria database"}, "values": {"conductivity_W_per_m_K": 4.2, "conductivity_by_axis_W_per_m_K": {"a": 4.5, "b": 4.1, "c": 4.5}, "principal_conductivities_W_per_m_K": [4.0, 4.1, 4.7], "isotopically_pure_conductivity_W_per_m_K": 4.3, "conductivity_in_100_nm_grains_W_per_m_K": 2.5, "conductivity_by_axis_within_one_100_nm_grain_W_per_m_K": {"a": 2.7, "b": 2.3, "c": 2.7}, "frequency_below_which_heat_is_carried_in_100_nm_grains_cm-1": {"50%": 48, "90%": 91}, "percent_of_heat_by_the_lowest_three_branches_in_100_nm_grains": 65, "lattice_thermal_diffusivity_mm2_per_s": 3.4, "isochoric_heat_capacity_MJ_per_m3_K": 1.25, "heat_carriers": {"median_free_path_nm": 55, "median_speed_km_per_s": 1.9, "median_lifetime_ps": 25, "percent_of_heat_capacity_that_carries_half_the_heat": 1.6}, "frequency_below_which_heat_is_carried_cm-1": {"50%": 39, "90%": 73}, "percent_of_heat_by_frequency_cm-1": {"0 to 10": 4, "10 to 20": 17, "20 to 30": 13, "30 to 40": 18, "40 to 50": 18, "50 to 60": 12, "60 to 70": 7, "70 to 80": 3, "80 to 90": 2, "90 to 100": 2, "over 100": 4}, "percent_of_heat_by_branch": {"1": 41, "2": 19, "3": 17, "4": 3, "5": 4, "6": 3, "7 to 36": 13}, "modes_that_carry_the_most_heat": [{"branch": 1, "at": "q = (0, 1/5, 0)", "equivalent_wavevectors": 2, "frequency_cm-1": 10, "speed_km_per_s": 1.9, "lifetime_ps": 810, "percent_of_heat": 3.7}, {"branch": 1, "at": "q = (1/9, 0, −1/9)", "equivalent_wavevectors": 2, "frequency_cm-1": 11, "speed_km_per_s": 1.9, "lifetime_ps": 610, "percent_of_heat": 2.7}, {"branch": 2, "at": "q = (1/9, 0, −1/9)", "equivalent_wavevectors": 2, "frequency_cm-1": 11, "speed_km_per_s": 1.9, "lifetime_ps": 530, "percent_of_heat": 2.3}, {"branch": 1, "at": "q = (0, 1/5, 1/9)", "equivalent_wavevectors": 4, "frequency_cm-1": 14, "speed_km_per_s": 2.0, "lifetime_ps": 210, "percent_of_heat": 1.8}, {"branch": 1, "at": "q = (1/9, 1/5, 0)", "equivalent_wavevectors": 4, "frequency_cm-1": 14, "speed_km_per_s": 2.0, "lifetime_ps": 210, "percent_of_heat": 1.7}, {"branch": 1, "at": "q = (1/9, 1/5, 1/9)", "equivalent_wavevectors": 4, "frequency_cm-1": 19, "speed_km_per_s": 1.8, "lifetime_ps": 260, "percent_of_heat": 1.5}, {"branch": 3, "at": "q = (1/9, 0, 0)", "equivalent_wavevectors": 2, "frequency_cm-1": 19, "speed_km_per_s": 3.7, "lifetime_ps": 86, "percent_of_heat": 1.4}, {"branch": 3, "at": "q = (0, 0, 1/9)", "equivalent_wavevectors": 2, "frequency_cm-1": 19, "speed_km_per_s": 3.7, "lifetime_ps": 86, "percent_of_heat": 1.4}], "heat_capacity_weighted_anharmonic_linewidth_percent_of_frequency": 1.7, "cubic_forces_at_classical_thermal_displacements_percent_of_harmonic": 22, "four_phonon_percent_of_heat_carrying_phonons_scattering": 12, "tunnelling_percent_of_conductivity": null}, "ground_state": {"method": "r²SCAN+rVV10", "program": "dft", "energy_above_hull_meV_per_atom": 19, "magnetic_order": "none"}, "notes_on_the_results": {"notes": ["The direction of the lowest principal value lies 35° from the normal to b and c.", "The conductivity would be 16% higher without four-phonon scattering, and 1% higher in the relaxation-time approximation.", "Our own correction for the longest sound waves, which phono3py's mesh samples poorly, gives 9% of the conductivity.", "The grains' walls are taken to scatter every phonon. The conductivity in grains includes 0.23 W/(m K) of tunnelling, which was calculated again with the walls' scattering added to the modes' widths. The values by axis within one grain include tunnelling.", "Tunnelling isn't calculated again for the mean values without four-phonon scattering and with one isotope of each element, but is held at 0.22 W/(m K).", "By the fitted force constants, the lowest optical mode at Γ is 65 cm⁻¹, with 46% of its kinetic energy on Sn and 44% on Te (30% on Te2 and 14% on Te1); and the lowest mode of the waves that double the cell, at the zone-boundary point q = (1, 0, 0) ≡ (0, 1, 0), is 43 cm⁻¹, with 64% of its kinetic energy on Te (47% on Te1 and 18% on Te2), 24% on Sn and 11% on Ca. A mode can be low because its atoms are heavy, so these shares needn't show which atom is held most loosely.", "A separate calculation of its harmonic spectrum, by frozen waves, found no imaginary mode at its own wavevectors."]}, "run_times": {"this_property": ["Drawing of randomly displaced supercells: 1 s on 4 vCPUs (AMD EPYC).", "r²SCAN+rVV10 single point, 122 runs: from 8 s (36 atoms, 6 k-points) to 38 s (60 atoms, 12 k-points) on 16 vCPUs (AMD EPYC), summing to 38 min.", "r²SCAN DFPT permittivity and Born charges with their ground state (12 atoms, 36 k-points, further k-points of its own for the field's response): 25 s on 16 vCPUs (AMD EPYC).", "phono3py and FourPhonon, phonon Boltzmann transport with three-phonon scattering and randomly sampled four-phonon processes, after a fit of force constants to given forces (12 atoms, 810 three-phonon q-points): 8.3 min on 16 vCPUs (AMD EPYC).", "Together these used 12 vCPU-hours."]}}